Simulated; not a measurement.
{"formula": "YCoP", "space_group": "P6_3/mmc", "property": "magnetic ground state among collinear orders", "method": {"name": "r²SCAN", "program": "dft", "known_error": "On metals of V to Ni other than oxides and halides in our tests, it told rightly whether a magnet has a net moment or is an antiferromagnet in 82 of 96, made strong magnets' net moments 14% too large on average, and gave moments to 13 of 22 that have no magnetic order. Its competing phases and elements may have used any of our builds. Put on one zero, their energies agreed within 0.13 meV per atom in nine of ten, but about one magnetic run in fifty ended in another state."}, "notes": ["The moments are spins alone, and a site's is that within a sphere whose radius is about 0.4 of its atom's shortest bond.", "A label such as Y1 counts that element's sites, in the structure's order.", "Moments that are too large can reverse the polarisation's sign, as they do in iron.", "r²SCAN puts the magnetic metals Cr, Fe and Co too low in energy beside many of their compounds, so one that has been made can seem unstable, most of all where that element is among its competing phases.", "In our tests r²SCAN made most magnetic metals' net moments too large, a few by over half. A weak moment can be several times too large, and even a large one may not be real."], "caution": "Some of these results are doubtful; see the notes after them.", "values": {"magnetic_order": "ferromagnetic", "kind_of_order_is_decided_in_this_method": false, "net_moment_μB_per_formula_unit": 0.52, "magnetisation_T": 0.12, "site_moments_μB": {"Y1": -0.09, "Y2": -0.06, "Co": 0.7}, "spin_polarisation_at_fermi_level_percent": -24, "list_of_orders": [{"order": "parallel spins", "energy_meV_per_magnetic_atom": 0}, {"order": "spins opposed in none of the Co–Co pairs at 3.83 Å, all at 3.89 Å and none at 4.64 Å", "energy_meV_per_magnetic_atom": 5.8}, {"order": "spins opposed in none of the Co–Co pairs at 3.83 Å, all at 3.89 Å and all at 4.64 Å", "energy_meV_per_magnetic_atom": 14.3}, {"order": "spins opposed in none of the Co–Co pairs at 3.83 Å, none at 3.89 Å and all at 4.64 Å", "energy_meV_per_magnetic_atom": 26}]}, "structure": {"cell": {"a": 3.825, "c": 15.955}, "sites": [["Y", "2a", 0, 0, 0], ["Y", "2b", 0, 0, 0.25], ["Co", "4f", "1/3", "2/3", 0.1277], ["P", "4f", "1/3", "2/3", 0.624]], "relaxed_in": "r²SCAN", "starting_structure": "a guess, made by putting other elements into another crystal's structure, and relaxing or resizing it with learned potentials"}, "ground_state": {"method": "r²SCAN", "program": "dft", "energy_above_hull_meV_per_atom": 169}, "notes_on_the_results": {"notes": ["By their coarse meshes of k-points, the list's energies can be several meV off.", "The polarisation is averaged over about 0.1 eV, and is negative since it favours the minority spin.", "Another structure of this formula, one from Alexandria in space group I4_1md, lies 6 meV per atom below the crystal.", "The magnetic order is undecided, since the lowest states are too close to rank with confidence. One of them has opposed spins and no net moment, and the values are for another.", "This is the lowest state found from nine collinear starts. The list's distances and energies, per Co, are from rougher runs with fewer k-points, on the structure relaxed from parallel spins. With the two compared states relaxed and with the full k-points, the best other state lies 0.9 meV per Co higher. The list leaves out further states, from +34 up."]}}